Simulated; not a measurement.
{"property": "adsorption energy", "adsorbate": "Fe(iPr-amd)2", "adsorbate_name": "bis(N,N'-diisopropylacetamidinato)iron", "adsorbate_formula": "C16H34FeN4", "surface": "bare Cu(111)", "series": ["Adsorption of compounds of Fe on bare Cu(111), changing the ligands", "Adsorption of the compounds M(iPr-amd)2 on bare Cu(111), changing the central atom M", "Adsorption of Fe(iPr-amd)2 on the metals, nitrides and oxides that meet in selective deposition, changing the surface"], "definition": "The energy of the slab with one adsorbate, less those of the relaxed clean slab and the free adsorbate, so that a negative one means binding. It has no zero-point, thermal or spin–orbit term.", "method": "Plane-wave PAW DFT, with a dipole correction and Gaussian smearing of 0.2 eV, extrapolated to none. r²SCAN+rVV10 relaxed the slabs at a cutoff of 570 eV with a shifted 2×2 mesh, and their energies are single points with a shifted 3×3 mesh. rev-vdW-DF2 and vdW-DF2 each relaxed the lowest structure and its references again, with no search of its own (so a looser form may be lower in it) and with the slab scaled to its own lattice, at 510 eV (570 for vdW-DF2). The free adsorbate is in a box, at Γ with 0.01 eV of smearing, relaxed from a conformer that the learned potential OrbMol chose. The DFT code's cutoffs are the middle of a smooth edge, and its single points have its search for lower electronic states. Its runs with the adsorbate are spin-polarised, with a free moment.", "slab": "The slab was cut from the bulk crystal, with 4 atomic layers. The lowest 2 are held at the bulk's places. Its pattern was then repeated in a wider cell. Its cell has 108 Cu, and one adsorbate on one side, which is 0.67 per nm².", "search": "The learned potential PET-MAD with D3 and another learned potential proposed poses from 240 starts and 48 further moves. DFT took a few steps in 10 trials, and went on to relax 3. The search was for the whole molecule, and didn't look for its reactions, whose products may lie much lower. Starts were put in contact, so a barrier may lie between the gas and a structure here.", "known_errors": "Against 16 measured energies of NH₃ and small organic molecules on Cu, Ag, Au and Pt, r²SCAN+rVV10 failed our check. It missed them by 0.22 eV on average (31% of their mean), always binding too strongly, and changes between like cases by 0.22 eV (42%). The other methods' errors in the energies were 11% in rev-vdW-DF2, 34% in vdW-DF2 and 55% in RPBE (4 cases). None of those adsorbates had Fe. Against the RPA on its own structures, on Cu, Ru, Mo and TiN, r²SCAN+rVV10 bound molecules more strongly by 0.42 eV on average (44%, in 38 cases), and atoms and radicals by 0.45 eV (12%, in 17). rev-vdW-DF2 did so by 21% and 13%. In 70 random cases, two searches that were at least as thorough as this one differed by over 0.05 eV in five (by up to 1.2 eV, or about 50%), and in a sixth only one of them found a minimum with the molecule whole. So a lower structure is missed in a few per cent or more. In 25 cases, 1.3 to 2 times the area moved the energy by 0.02 eV on average (1%), and 0.19 at most. On ten metallic faces two more held layers moved CO's and O's energies by 0.06 eV on average (2%), and by 0.13 at most.", "doubts": ["Some of these results are doubtful; see the notes after them."], "adsorption_energy_eV": {"r²SCAN+rVV10": -2.16, "rev-vdW-DF2": -1.51, "vdW-DF2": -0.85}, "agreement": "The 3 functionals agree on the sign. They span 1.31 eV, or 61% of r²SCAN+rVV10's value.", "in_r²SCAN+rVV10": {"geometry": {"about": "A bond here is a distance within 0.4 Å of the sum of two covalent radii, or 0.3 Å with H.", "binding": "Its Fe is bonded to 3 Cu of the surface; 1 of its N is bonded to 2 Cu of the surface. Within the adsorbate 1 Fe–N bond opened.", "bonds_to_the_surface": {"adsorbate Fe (which had bonds to 4 N) to surface Cu": {"ang": [2.49, 2.71, 2.8], "bond_index_ICOBI": [0.26, 0.17, 0.11]}, "adsorbate N (which had bonds to 2 C and 1 Fe) to surface Cu": {"ang": [2.09, 2.1], "bond_index_ICOBI": [0.21, 0.21]}}, "height_of_its_lowest_N_over_the_outermost_Cu_ang": 1.89, "its_most_changed_bonds_free_and_adsorbed_ang": {"Fe–N": [[2.02, 3.179], [2.02, 2.136], [2.02, 2.108], [2.021, 2.039]], "C–N": [[1.447, 1.512], [1.332, 1.396], [1.447, 1.48], [1.33, 1.3]], "C–H": [[1.099, 1.112], [1.099, 1.091], [1.092, 1.098], [1.091, 1.097]]}, "largest_move_in_the_slab_but_for_H_ang": {"Cu": 0.31}, "shortest_distance_to_its_periodic_images_ang": 3.14}, "parts_of_the_energy_eV": {"straining_the_slab": 0.27, "straining_the_adsorbate": 3.01, "between_its_periodic_images_without_the_slab": -0.09, "joining_the_two_in_those_shapes": -5.35}, "rVV10's_term_within_the_whole_eV": -1.65, "bader_charges_e": {"net_on_the_adsorbate's_atoms": -0.07, "at_its_closest_bonds_before_and_after": {"adsorbate N (which had bonds to 2 C and 1 Fe)": [-1.31, -1.13], "adsorbate Fe (which had bonds to 4 N)": [1.27, 1.12], "surface Cu": [-0.03, -0.15]}}, "dipole_of_the_free_adsorbate_debye": 0.17, "work_function_clean_and_covered_eV": [4.94, 3.5], "d_band_centre_of_the_clean_site_from_the_fermi_level_eV": {"Cu": -2.6}, "moments_muB": {"free_adsorbate": 4.0, "clean_slab": 0.0, "slab_with_the_adsorbate": 3.86, "of_which_on_the_adsorbate_by_hirshfeld": 3.81}, "other_relaxed_structures": [{"binding": "Its Fe is bonded to 2 Cu of the surface; 2 of its N are each bonded to 1 Cu of the surface. Within the adsorbate 2 Fe–N bonds opened.", "closest_bonds": ["adsorbate Fe (which had bonds to 4 N) to surface Cu, 2.50 Å", "adsorbate Fe (which had bonds to 4 N) to surface Cu, 2.51 Å"], "energy_from_the_same_zero_eV": -2.02}, {"binding": "Its Fe is near enough to the surface's Cu for a long or partial bond.", "closest_bonds": ["adsorbate Fe (which had bonds to 4 N) to surface Cu, 3.10 Å"], "energy_from_the_same_zero_eV": -1.73}], "structure": {"about": "In Å, from the slab's nearest atom, with z along the outward normal.", "cell_ang": [[13.081, 0.0, 0.0], [-6.541, 11.329, 0.0], [0.0, 0.0, 30.0]], "adsorbate": ["Fe 1.26 1.54 1.97", "C -1.14 -0.84 3.77", "C -1.22 -1.59 2.44", "C -1.59 -3.04 2.72", "N 0.00 -1.35 1.59", "C 1.14 -1.44 2.39", "C 1.57 -2.81 2.86", "N 1.76 -0.35 2.74", "C 2.88 -0.46 3.71", "C 2.67 0.57 4.81", "C 4.22 -0.33 3.00", "H -2.13 -0.83 4.24", "H -0.80 0.18 3.65", "H -0.46 -1.35 4.46", "H -2.04 -1.15 1.85", "H -2.63 -3.09 3.07", "H -1.51 -3.67 1.82", "H -0.96 -3.49 3.50", "H 1.37 -2.94 3.93", "H 1.04 -3.57 2.30", "H 2.64 -2.96 2.70", "H 2.84 -1.44 4.19", "H 3.49 0.51 5.54", "H 2.64 1.58 4.41", "H 1.73 0.39 5.34", "H 4.27 0.58 2.41", "H 5.04 -0.32 3.72", "H 4.38 -1.17 2.32", "C 4.44 3.25 2.84", "C 3.18 4.07 3.04", "C 3.23 4.69 4.44", "N 2.00 3.23 2.85", "C 0.76 3.74 2.95", "C 0.49 5.22 2.99", "N -0.20 2.81 2.88", "C -1.61 3.19 2.87", "C -2.49 1.97 2.67", "C -2.06 3.88 4.16", "H 5.32 3.90 2.79", "H 4.58 2.53 3.65", "H 4.40 2.69 1.90", "H 3.19 4.88 2.29", "H 2.41 5.38 4.63", "H 3.21 3.90 5.20", "H 4.17 5.25 4.55", "H -0.42 5.45 2.42", "H 0.35 5.58 4.01", "H 1.32 5.77 2.53", "H -1.80 3.88 2.02", "H -3.49 2.28 2.36", "H -2.59 1.41 3.60", "H -2.08 1.30 1.91", "H -1.81 3.25 5.02", "H -1.61 4.86 4.32", "H -3.14 4.01 4.14"], "nearest_atoms_of_the_slab": ["Cu 0.00 0.00 0.00", "Cu 0.02 -2.50 -0.16", "Cu -2.26 -1.26 -0.37", "Cu 4.37 2.50 -0.33", "Cu -2.20 1.25 -0.33", "Cu -2.19 -3.79 -0.34", "Cu -2.18 3.78 -0.33", "Cu 2.20 1.24 -0.32", "Cu 0.01 2.48 -0.24", "Cu 4.39 -0.01 -0.33", "Cu 0.00 5.02 -0.33", "Cu -4.37 2.52 -0.32", "Cu 4.36 5.03 -0.33", "Cu 2.21 -3.80 -0.33", "Cu 2.26 -1.27 -0.35", "Cu 4.39 -2.55 -0.32", "Cu 0.01 -5.05 -0.32", "Cu 2.17 3.74 -0.28", "Cu 2.18 6.27 -0.32", "Cu 6.55 3.78 -0.32", "Cu -2.17 6.28 -0.31", "Cu -4.38 -0.01 -0.32", "Cu 6.55 1.25 -0.31", "Cu 6.55 -1.28 -0.31", "Cu 0.01 7.53 -0.31", "Cu -4.38 -2.55 -0.31", "Cu -4.35 5.02 -0.30"]}}, "as_the_other_functionals_relaxed_it": {"rev-vdW-DF2": {"lattice_longer_by_percent": 1.3, "bond_from_its_Fe_to_Cu_ang": 2.54}, "vdW-DF2": {"lattice_longer_by_percent": 5.4, "binding": "1 of its N is bonded to 1 Cu of the surface; its Fe is bonded to 3 Cu of the surface. Within the adsorbate 1 Fe–N bond opened. Within the slab 3 Cu–Cu bonds opened.", "bond_from_its_N_to_Cu_ang": 2.07}}, "orbital_levels_from_the_vacuum_eV": {"about": "An empty level within 1.2 eV of the vacuum is left out.", "r²SCAN+rVV10": {"free_adsorbate": {"highest_filled": -3.19, "lowest_empty": -1.8}}}, "notes_on_the_results": {"doubts": ["It counts as whole, but has 1 Fe–N bond stretched by over 18%, and so has gone part of the way to a reaction."]}, "runs_below": "They are those on the slab with its adsorbate, and any that ran out of memory. The references' had like inputs, and are left out with their warnings. The first steps were stopped after six on purpose, which the DFT code can call a failure.", "run_times": ["relaxations with a learned potential, and not DFT (163 atoms): 74 s on one shared H100.", "search for poses with the learned potential PET-MAD-S 1.6.0 and D3 (163 atoms): 4,861 s on 16 vCPUs (AMD EPYC).", "r²SCAN+rVV10 first steps from several poses in the DFT code, 3 runs (163 atoms): 2,694 to 4,952 s each on 16 vCPUs (AMD EPYC).", "r²SCAN+rVV10 relaxation, 3 runs (163 atoms): 1,848 to 3,245 s each on 16 vCPUs (AMD EPYC).", "r²SCAN+rVV10 single point, 3 runs (163 atoms): 566 to 1,480 s each on 32 vCPUs (AMD EPYC).", "rev-vdW-DF2 relaxation (163 atoms): 721 s on 16 vCPUs (AMD EPYC).", "rev-vdW-DF2 single point (163 atoms): 653 s on 32 vCPUs (AMD EPYC).", "vdW-DF2 relaxation (163 atoms): 3,049 s on 16 vCPUs (AMD EPYC).", "vdW-DF2 single point (163 atoms): 645 s on 60 vCPUs (AMD EPYC)."]}